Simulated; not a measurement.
{"formula": "Dy2O2S", "space_group": "P-3m1", "property": "Seebeck coefficient against doping and temperature", "of": {"carriers": "electrons"}, "method": {"name": "Boltzmann equation at a constant relaxation time, on HSE06's bands without spin–orbit coupling, as our own script fitted them to its levels and r²SCAN's", "program": "Our DFT code and BoltzTraP2 26.3.1", "known_error": "In our only tests with gaps over 1 eV in r²SCAN, on three oxides and TiCoSb, whose gaps reach 2.2 eV, it fell short of all 14 measured coefficients, typically by a third. Those tests were with spin–orbit coupling."}, "notes": ["BoltzTraP2 interpolated the bands from 184 k-points that symmetry leaves distinct, and misses further points near the edges by about 1 meV.", "Each mass is that of one parabolic band with as many electrons and the same conductivity or Seebeck coefficient.", "The values without an axis are for grains of all orientations side by side.", "While one sign of carrier conducts, the coefficient depends on how the relaxation time changes with energy, and not on its length. The second set of values has scattering in proportion to the density of states, which in doped crystals missed measurements by more, nearly always falling short, and sometimes had the wrong sign.", "Doping only moves the Fermi level in the static crystal's bands, which is crude at 10²¹ per cm³. Phonon drag and polarons are left out, and whether the crystal can be so doped or so heated isn't calculated.", "The remaining notes are on the crystal's structure and ground state.", "Dy is calculated as trivalent, with its 4f electrons held in the core, so their moment and levels are left out. Its PAW file is pslibrary's, regenerated with an added f projector that was set by agreement with VASP.", "The gap in r²SCAN is usually too narrow, but the 4f levels that are left out, above all Pr's and Tb's, can really lie inside a wide gap, and make the real one narrower still."], "caution": "Some of these results are doubtful; see the notes after them.", "structure": {"cell": {"a": 3.786, "c": 6.583}, "sites": [["Dy", "2d", "1/3", "2/3", 0.283], ["O", "2d", "1/3", "2/3", 0.6289], ["S", "1a", 0, 0, 0]], "relaxed_in": "r²SCAN", "starting_structure": "a calculated one from the Materials Project"}, "values": {"net_doping_per_cm3": [1e+18, 1e+19, 1e+20, 1e+21], "seebeck_coefficient_microvolt_per_K": {"300 K": [-493, -297, -124, -39], "600 K": [-590, -392, -206, -77], "900 K": [-653, -455, -264, -112]}, "seebeck_coefficient_with_scattering_by_density_of_states_microvolt_per_K": {"300 K": [-441, -248, -85, -13], "600 K": [-530, -333, -148, -24], "900 K": [-582, -385, -193, -43]}, "seebeck_coefficient_by_axis_microvolt_per_K": {"a": {"300 K": [-492, -297, -123, -37], "600 K": [-588, -391, -204, -73], "900 K": [-649, -451, -259, -105]}, "c": {"300 K": [-494, -299, -126, -42], "600 K": [-594, -397, -210, -87], "900 K": [-662, -465, -274, -128]}}, "conductivity_over_relaxation_time_1e18_per_ohm_m_s": {"300 K": [0.044, 0.44, 4.3, 37], "600 K": [0.042, 0.42, 4.1, 35], "900 K": [0.039, 0.39, 3.9, 33]}, "conductivity_over_relaxation_time_by_axis_1e18_per_ohm_m_s": {"a": {"300 K": [0.048, 0.48, 4.6, 38], "600 K": [0.045, 0.45, 4.4, 37], "900 K": [0.042, 0.42, 4.1, 34]}, "c": {"300 K": [0.036, 0.36, 3.6, 33], "600 K": [0.035, 0.35, 3.5, 32], "900 K": [0.034, 0.34, 3.4, 32]}}, "fermi_level_above_the_conduction_band_bottom_eV": {"300 K": [-0.08, -0.02, 0.07, 0.3], "600 K": [-0.22, -0.1, 0.04, 0.29], "900 K": [-0.39, -0.21, -0.02, 0.27]}, "conductivity_mass_in_electron_masses": {"300 K": [0.64, 0.64, 0.66, 0.77], "600 K": [0.67, 0.67, 0.69, 0.8], "900 K": [0.72, 0.72, 0.73, 0.84]}, "seebeck_mass_in_electron_masses": {"300 K": [1.0, 1.0, 1.0, 1.3], "600 K": [1.1, 1.1, 1.1, 1.3], "900 K": [1.1, 1.1, 1.2, 1.4]}, "highest_power_factor_over_relaxation_time_1e10_W_per_m_K2_s": {"300 K": 6.6, "600 K": 22, "900 K": 42}, "doping_at_that_power_factor_per_cm3": {"300 K": 9e+19, "600 K": 6e+20, "900 K": 1e+21}, "seebeck_coefficient_at_that_power_factor_microvolt_per_K": {"300 K": -129, "600 K": -97, "900 K": -112}, "with_a_coefficient_of_at_least_100_microvolt_per_K": {"highest_power_factor_over_relaxation_time_1e10_W_per_m_K2_s": {"600 K": 22}, "doping_at_that_power_factor_per_cm3": {"600 K": 6e+20}, "seebeck_coefficient_at_that_power_factor_microvolt_per_K": {"600 K": -101}}, "gap_of_these_bands_eV": 4.09}, "ground_state": {"method": "r²SCAN", "program": "our DFT code", "energy_above_hull_meV_per_atom": 0, "magnetic_order_without_4f_moments": "none"}, "notes_on_the_results": {"notes": ["The bands are r²SCAN's, corrected by a fit to HSE06's own levels at 60 k-points. Near the edges the fit misses a point that is left out of it by about 1 meV, on average.", "The bands have a gap of 4.09 eV, against a gap of 3.38 eV in r²SCAN. The 4f electrons of Dy are held in the core. That leaves out their moments, which would scatter the carriers, and their levels, which may lie in the gap and trap them.", "Within 0.3 eV of their bottom, the conduction bands have minima at K (2 valleys) and at Γ (one valley, 0.17 eV higher). Valleys with a barrier of under 15 meV between them count as one.", "These bands leave out spin–orbit coupling, which our DFT code can't give with the PAW files that we made to hold 4f in the core. It would change the coefficient wherever it splits or moves a band's edge. In VASP's r²SCAN, the bands have a gap of 3.32 eV with it, and a gap of 3.39 eV without.", "The highest power factor is sought among the dopings of 10¹⁷ to 10²¹ per cm³ that give the coefficient the carriers' own sign, and leave the Fermi level within 0.5 eV of the gap. At 900 K it is still rising at one of those limits. At 600 K its coefficient is under 100 μV/K in size, so the carriers' own conduction of heat would leave a poor thermoelectric.", "The remaining notes are on the crystal's structure and ground state.", "Learned potentials relaxed some other structures of this formula and put them higher, and DFT didn't calculate them, so one may still be lower."]}, "run_times": {"this_property": ["Our DFT code, r²SCAN single point with band energies, 5 runs (5 atoms, 144 k-points): from 6 s (bands at 27 k-points) to 9 s (bands at 69 k-points) on 4 vCPUs (AMD EPYC), summing to 34 s.", "Gaussian-process model of a hybrid's correction to the bands, 3 runs: 1 s each on 4 vCPUs (AMD EPYC), summing to 3 s.", "Our DFT code, HSE06 single point with band energies, 2 runs (5 atoms, 75 k-points, light settings): 65 s (bands at 20 k-points) and 96 s (bands at 28 k-points) on 16 vCPUs (AMD EPYC).", "BoltzTraP2, band interpolation and Boltzmann transport (5 atoms, 4 bands, 184 irreducible k-points): 7 s on 4 vCPUs (AMD EPYC).", "BoltzTraP2, band interpolation and search for valleys (5 atoms, 4 bands, 184 irreducible k-points): 5 s on 4 vCPUs (AMD EPYC).", "Together these used 46 vCPU-minutes."]}}